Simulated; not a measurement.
{"film": "amorphous In–Ta oxide (In:Ta = 5:1)", "defect": "an oxygen vacancy", "series": "Oxygen vacancies in amorphous In–Ta oxide (In:Ta = 5:1), from site to site", "method": "Plane-wave PAW DFT in our DFT code, at the one k-point (¼, ¼, ¼) and at the film's own fixed lattice. r²SCAN found the structures, with the middle of a smooth cutoff at 330 eV in the searches and then at 540 eV. HSE06, DD-PBE0 and HISS are single points at those structures, at 510 eV. DD-PBE0 has 1/ε∞ = 0.243 of exact exchange, by the film's calculated ε∞, and HISS is a double range-separated hybrid. An even number of electrons was relaxed without spin, and then tested for a lower magnetic state in r²SCAN, but in the hybrids' single points only at saddles with a narrow gap, and where Ta has about a fifth or more of r²SCAN's highest filled level. \"HSE06, relaxed\" is no single point, but has each structure converged again in HSE06. At each charge DFT relaxed starting structures about the site, and for a full shell that stayed there a learned potential proposed more. The lowest form at the site was taken, which needn't be the lowest in the cell. Where hops were searched, it then settled, step by step, into any lower minimum that it reaches with its electrons kept, either over less than 0.2 eV or, if that minimum is no hop away, by a way no higher than its lowest hop. Values are for the settled form unless they say otherwise. No search was made for single electrons on one or two Ta ions, which r²SCAN may not hold. A vacancy lies at that O site of the perfect film which is left over when all O are matched to those by the least movement, so it can move while trapped electrons stay on some of the same metals. An ionised one often settles at another site, and its main level then includes that move. Annealing, which wasn't done, would let an ionised one find lower sites and the glass close up further about it, and so raise its levels. Where no other start held two electrons, some moved metals or an O by 1 to 3 Å to make room for them, and how fast such a form arises is unknown. A formation energy has the Fermi level at the conduction edge, counts O from ½O₂ and H from ½H₂ at rest, and has Kumagai and Oba's correction for a charge's images. A level (q/q′) is the Fermi level at which those charges tie. Levels are counted from the same method's conduction edge in the perfect cell, with its atoms at rest, so a negative one is in the gap and a positive one in the band. That edge is at Γ, from a 2×2×2 mesh. Electrons that spread over more than a quarter of the atoms are the band's, and give no value. Atoms' shares and charges, lengths and harmonic wavenumbers are r²SCAN's. A free energy adds the ideal gas and three modes for each atom that comes or goes, and no other change in the film's vibrations or edges. To see whether the glass itself had relaxed, each full shell's form was undone, with any missing O put back in the best of up to 25 holes. A form one hop away wasn't, and may include such a gain. It's the end of one of the lowest few hops, and others may end lower. A metal counts as bonded to O and to H within 2.65 and 2.45 Å for In and 2.6 and 2.3 Å for Ta. A bond to O is broken or made if it passes that by 0.15 Å on both sides. Coordinates are in Å from the O, the vacant site, the H or the middle of two H.", "film's_making": "The film is modelled by 6 cubic and periodic cells of 160 atoms, with no surface and no hydrogen of their own. They're fully oxidised (In at +3, Ta at +5), so no cation dopes them, and they have no carriers. A learned potential cooled each from a melt, at 30 K/ps from 1,900 to 700 K, at no pressure. Its cations began mixed at random, and cells so small can't show whether they would separate. r²SCAN relaxed the cells to zero pressure, though a cube keeps a shear stress, mostly of 1 to 2 GPa, and aged them: it put a vacancy (neutral, and +2) or a proton at each O, or a hydride beside each metal atom, relaxed, undid that and relaxed again, and kept forms that were over 0.04 eV lower with no O–O or metal–metal bond. A wider search can still find lower ones. A sputtered or ALD film isn't made so, and its structure may differ.", "known_errors": "A random sample of defects was repeated, across some tens of amorphous oxides of In or Sn with various other cations. At the same structures, 34 r²SCAN levels differed in VASP by 0.03 eV, and 70 formation energies by 0.05 (root mean squares; 2 and 4% of the gap). From each method's conduction edge, 136 levels lay on average 0.53 eV higher in r²SCAN than in the RPA with G₀W₀'s edge, and 0.38 higher in HSE06 (20 and 14% of G₀W₀'s gap). DD-PBE0's and HISS's differed from the RPA's by 2 and 4% of it (root mean squares), though their gaps are 19 and 23% wider. None of those was a one-electron level, or that of a hydroxyl's own search. The following tests are of the same methods in amorphous In–Ga–Zn oxides, and not in this film. At 34 sites r²SCAN's search was repeated with twice the effort and another seed. Of their 60 forms, 49 kept their energy within 0.05 eV. Seven came out lower, by up to 0.4 eV (about 30% of r²SCAN's gap), and four higher, by up to 0.75. Forms in five compositions were relaxed again in cells eight times as large, in r²SCAN at the lower cutoff and with no new search. Some bare vacancies then gave their electrons to the band, and fell by 0.4 to 1.5 eV (30% of r²SCAN's gap or more), so the small cell can hold forms that a film wouldn't. They were all three neutral ones whose filled level lay within 0.3 eV of the conduction edge, three of 13 from there to 0.7, and seven of nine at +1 within 0.6, but none of 13 deeper forms. With electrons kept at the defect, 39 levels moved by 0.05 eV (root mean square; 4% of that gap), and 81 formation energies by 0.06, but 20 others, in which more than five atoms move over 0.5 Å, by 0.18 (15%). Where the ionised vacancy barely stays at its site, how far it settles depends on the search. ", "lab_check": "Nothing that this method gives for defects in this film has been checked against measurements. Against six measured amorphous oxides with Sn or Mg, HSE06's gaps were on average 31% too narrow, and HISS's and DD-PBE0's 12 and 15% off (root mean squares). What follows is of the same method in oxides of In, Ga and Zn alone. We found no measured thermodynamic level or formation energy of this defect in an amorphous film, so those and their trends with composition are unchecked. In crystalline ZnO, each method makes the vacancy deep, with no stable +1 charge, as is observed. Its filled level's depth there was 32% (1.0 eV) less than its absorption peak's energy in HSE06, which misses our bar of 0.8 eV, and 9 to 11% less in DD-PBE0 and HISS. With no bar set, 53 neutral vacancies' filled levels in amorphous InGaZnO₄ were compared with the mean optical depths of states in two sorts of transistor, which were put down to vacancies only by comparison with DFT. On average HSE06's were 17 and 31% too shallow, DD-PBE0's 36 and 13% too deep, and HISS's within 15%. HSE06's gap of amorphous InGaZnO₄ is 21% under measured ones, and DD-PBE0's and HISS's are 8 to 9% over.", "cell": {"atoms": "In50 Ta10 O100", "side_Å": 12.94, "film's_density_g/cm³": 7.25}, "site": "cell 5, site 77 (In3), an O that was chosen at random, apart from its cell's others", "that_O_in_the_perfect_film": {"its_metals_(and_how_many_O_each_has)": "In at 2.04 Å (5 O), In at 2.06 Å (4 O), In at 2.08 Å (6 O)", "Bader_charge_e": -1.26, "electron's_potential_energy_over_the_mean_at_O_eV": 0.23, "atoms_within_3.5_Å_xyz": "O 0.00 0.00 0.00; In -1.66 -1.02 0.61; In 0.74 -0.05 -1.92; In 1.22 1.05 1.31; O 1.30 -2.61 -0.47; O -1.90 -0.05 2.42; O 2.16 2.18 -0.44; O 0.23 1.85 -2.48; O -0.43 2.46 1.87; O -0.48 -2.29 2.09; O -0.70 -1.29 -2.80; O -3.05 -0.13 -0.84; O 2.82 -0.33 -1.75; O 0.97 -0.05 3.19; O 3.15 -0.11 1.12"}, "cell's_gap_eV": {"r²SCAN": 1.64, "HSE06": 2.66, "DD-PBE0": 3.3, "HISS": 3.59, "HSE06, relaxed": 2.7}, "calculated_static_permittivity_in_the_correction": 18.8, "charges": [{"charge": "+2", "starting_structures": "29, of which 1 went to another place or bonding", "film's_change": {"furthest_move": "O by 1.28 Å", "move_over_0.5_Å": "8 O and 8 In", "bonds_broken": "10 In–O", "bonds_made": "10 In–O"}, "atoms_within_3.5_Å_xyz": "In 1.40 1.20 1.40; O -0.22 2.50 1.59; In 1.09 0.00 -2.78; In -2.69 -0.74 1.26; O 1.29 -2.78 0.04; O -0.67 -1.20 -2.75; O 0.24 1.86 -2.45; O -0.43 -2.04 2.32; O 2.20 2.24 -0.39; O -3.15 -0.05 -0.68; O 2.83 -0.15 -1.58; O 3.14 -0.08 1.20; O -1.83 0.18 2.83", "formation_energy_eV": {"r²SCAN": 3.73, "HSE06": 4.03, "DD-PBE0": 4.61, "HISS": 5.15, "HSE06, relaxed": 4.13}, "of_which_the_images'_correction_in_r²SCAN_eV": 0.19, "a_lower_form_one_hop_away": {"hop": "the vacancy moves", "barrier_in_r²SCAN_eV": 0.45, "formation_energy_eV": {"r²SCAN": 3.42, "HSE06": 3.87, "DD-PBE0": 4.45, "HISS": 5.24, "HSE06, relaxed": 3.98}}}, {"charge": "+1", "starting_structures": "5, of which 1 gave electrons to the conduction band", "trapped_electrons": {"of_the_highest_filled_level": "In with 4 O has 34% (and gains 0.48 e), In with 5 O has 9% (and gains 0.17 e)", "closest_of_those_metals": "In–In at 3.67 Å, against 3.62 in the perfect film"}, "film's_change": {"furthest_move": "In by 0.76 Å", "move_over_0.5_Å": "1 In and 2 O", "bonds_broken": "2 In–O", "bonds_made": "3 In–O"}, "trapped_electrons'_Kohn–Sham_level_eV": {"r²SCAN": -0.81, "HSE06": -1.26, "DD-PBE0": -1.88, "HISS": -1.76, "HSE06, relaxed": -1.27}, "formation_energy_eV": {"r²SCAN": 4.17, "HSE06": 4.32, "DD-PBE0": 4.61, "HISS": 5.19, "HSE06, relaxed": 4.34}, "of_which_the_images'_correction_in_r²SCAN_eV": 0.07}, {"charge": "0", "starting_structures": "26", "trapped_electrons": {"of_the_highest_filled_level": "In with 4 O has 16% (and gains 0.51 e), In with 3 O has 15% (and gains 0.54 e), In with 5 O has 6% (and gains 0.21 e)", "closest_of_those_metals": "In–In at 2.98 Å, against 3.62 in the perfect film"}, "film's_change": {"furthest_move": "In by 0.45 Å"}, "atoms_within_3.5_Å_xyz": "In 0.53 -0.11 -1.52; In -1.45 -0.96 0.54; In 1.27 1.09 1.37; O 1.27 -2.60 -0.48; O 0.15 1.79 -2.33; O -1.82 -0.03 2.36; O 2.12 2.18 -0.37; O -0.37 -2.24 2.08; O -0.40 2.46 1.84; O -0.72 -1.29 -2.78; O 2.69 -0.30 -1.66; O -3.08 -0.11 -0.83; O 3.14 -0.11 1.15; O 1.01 -0.01 3.20", "trapped_electrons'_Kohn–Sham_level_eV": {"r²SCAN": -1.29, "HSE06": -1.89, "DD-PBE0": -2.52, "HISS": -2.45, "HSE06, relaxed": -1.97}, "formation_energy_eV": {"r²SCAN": 3.42, "HSE06": 3.18, "DD-PBE0": 3.19, "HISS": 3.63, "HSE06, relaxed": 3.19}}], "level_(+2/0)_from_the_conduction_edge_eV": {"r²SCAN": -0.16, "HSE06": -0.42, "DD-PBE0": -0.71, "HISS": -0.76, "HSE06, relaxed": -0.47}, "that_level_with_the_lower_forms_one_hop_away_eV": {"r²SCAN": 0.0, "HSE06": -0.35, "DD-PBE0": -0.63, "HISS": -0.81, "HSE06, relaxed": -0.4}, "stable_charge_at_the_conduction_edge,_before_any_hop": {"r²SCAN": "0", "HSE06": "0", "DD-PBE0": "0", "HISS": "0", "HSE06, relaxed": "0"}, "those_methods_agree_on_it": true, "levels_with_every_charge_at_the_chosen_site_eV": {"(+2/+1)": {"r²SCAN": 0.44, "HSE06": 0.29, "DD-PBE0": 0.0, "HISS": 0.04, "HSE06, relaxed": 0.21}, "(+1/0)": {"r²SCAN": -0.75, "HSE06": -1.13, "DD-PBE0": -1.42, "HISS": -1.56, "HSE06, relaxed": -1.16}}, "correlation_energy_U_there,_the_second_electron's_level_less_the_first's_eV": {"r²SCAN": -1.19, "HSE06": -1.42, "DD-PBE0": -1.42, "HISS": -1.6, "HSE06, relaxed": -1.36}, "repeats": [{"method": "Exact exchange with RPA correlation in our DFT code, on r²SCAN's orbitals, with a screening cutoff of 200 eV and at the same k-point and structures. The program warns of so coarse a mesh, but in one InGaZnO₄ cell a 2×2×2 one moved a level and two barriers by under 0.01 eV (about 1% of a barrier). The gap and the edge are G₀W₀'s, on r²SCAN, with a 2×2×2 mesh and a screening cutoff of 100 eV, and the images' correction is r²SCAN's.", "cell's_gap_eV": 2.84, "level_(+2/0)_from_the_conduction_edge_eV": -0.67}], "notes": ["At charge +2, the film doesn't go back once the defect is undone, but in r²SCAN stays 0.29 eV over where it began."], "note_on_the_runs": "A run of rough relaxations has up to four, with the time of all and the steps of the longest.", "run_times": ["rough r²SCAN relaxations of a search, in our DFT code, 36 runs (159 to 160 atoms): 85 to 2,117 s each on 4 vCPUs (AMD EPYC, Intel Xeon).", "relaxations with a learned potential, and not DFT, 2 runs (159 atoms): 8 to 10 s each on one shared H100.", "r²SCAN relaxation and single point, in our DFT code, 5 runs (159 to 160 atoms): 330 to 734 s each on 8 vCPUs (AMD EPYC, Intel Xeon).", "single points in HSE06, DD-PBE0, HISS, with the search for lower states, in our DFT code, 4 runs (159 to 160 atoms): 50 to 116 s each on one H100.", "HSE06 relaxation and single point, in our DFT code, 4 runs (159 to 160 atoms): 24 to 50 s each on one H100.", "the molecule O₂ in each method, in our DFT code (2 atoms): 53 s on one H200.", "r²SCAN force constants by finite differences, in our DFT code (160 atoms): 473 s on 8 vCPUs (Intel Xeon).", "single point with r²SCAN, then GW, in our DFT code (160 atoms): 42 s on one H100.", "single point with r²SCAN, then the RPA, in our DFT code, 2 runs (159 atoms): 102 to 112 s each on one H100.", "single points in r²SCAN, HSE06, DD-PBE0, HISS, with the search for lower states, in our DFT code (160 atoms): 149 s on one H100.", "single points in HSE06, with the search for lower states, in our DFT code (160 atoms): 41 s on one H100."]}